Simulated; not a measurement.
{"formula": "Cu3Ag5", "space_group": "P4mm", "property": "Bader charges", "method": {"name": "r²SCAN, with Bader's analysis of the density", "program": "our DFT code", "known_error": "In our tests on over 100 crystals, our DFT code's and VASP's mean charges of an element differed by 0.01 e in the median, and by about 0.3 e at most, in perchlorates, where our DFT code's match a calculation with all the electrons."}, "notes": ["Sites are numbered by element in the order of the structure's list, and are given only where an element's atoms differ by 0.05 e or more.", "A Bader charge is not an oxidation state: in a salt it's usually smaller, and in an alloy it also counts how the atoms share the space.", "Our own script averages the atoms' charges, and gives any maximum of the density on a bond between two like atoms of a non-metal or metalloid to those atoms.", "Electrons between the atoms, as in an electride, count as an atom's unless the density has a maximum there."], "values": {"mean_charges_e": {"Cu": 0.07, "Ag": -0.04}, "charges_of_unlike_sites_e": {"Cu1": 0.12, "Cu2": 0.05, "Cu3": 0.05, "Ag1": -0.05, "Ag2": 0.0, "Ag3": -0.11, "Ag4": 0.0, "Ag5": -0.06}, "mean_basin_volumes_Å3": {"Cu": 12.3, "Ag": 16.8}}, "structure": {"cell": {"a": 2.859, "c": 14.78}, "sites": [["Cu", "1a", 0, 0, 0], ["Cu", "1a", 0, 0, 0.2398], ["Cu", "1b", 0.5, 0.5, 0.3345], ["Ag", "1a", 0, 0, 0.4546], ["Ag", "1a", 0, 0, 0.7384], ["Ag", "1b", 0.5, 0.5, 0.1197], ["Ag", "1b", 0.5, 0.5, 0.5967], ["Ag", "1b", 0.5, 0.5, 0.8804]], "relaxed_in": "r²SCAN", "starting_structure": "a calculated one from the Open Quantum Materials Database"}, "ground_state": {"method": "r²SCAN", "program": "our DFT code", "energy_above_hull_meV_per_atom": 71, "magnetic_order": "none"}, "notes_on_the_results": {"notes": ["The remaining notes are on the crystal's structure and ground state.", "Another structure of this formula, one from OQMD in space group P4/mmm, lies 25 meV per atom below the crystal."]}, "run_times": {"this_property": ["Our DFT code, r²SCAN single point with Bader charges (8 atoms, 864 k-points): 68 s on 4 vCPUs (Intel Xeon)."]}}